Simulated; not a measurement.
{"material": "amorphous Mg₅₀Si₅₀ oxide", "nominal_atomic_percent": {"Mg": 20.0, "O": 60.0, "Si": 20.0}, "how_its_cells_were_made": "The learned potential PET-MAD-S 1.6 cooled 6 melts of about 100 atoms (starting temperature 3400 to 4100 K) at 75 to 89 K/ps, with its pressure corrected to DFT's, to 45% of their starting temperature, and then to 300 K in a few ps. VASP, in r²SCAN+rVV10 without spin, then relaxed each glass's atoms and volume at 0 K. Springs kept the hot anions from pairing. So fast a quench leaves more disorder than a real glass has, and the composition may really crystallise or unmix.", "cell": "Number 2 of 6. One cell's values scatter about the glass's.", "atoms_in_the_cell": {"Mg": 20, "O": 60, "Si": 20}, "structure": {"method": "A learned potential's quench, last relaxed in r²SCAN+rVV10 by our DFT code.", "cubic_cell_side_angstrom": 10.755, "positions_angstrom": {"Mg": [[3.38, 4.81, 4.81], [3.56, 10.06, 8.5], [8.64, 7.66, 4.45], [10.36, 9.96, 6.14], [5.48, 4.98, 9.8], [8.37, 5.04, 8.87], [7.46, 2.4, 9.96], [4.38, 4.38, 2.11], [10.74, 1.73, 4.41], [2.45, 2.44, 7.67], [8.82, 2.48, 1.81], [0.58, 6.78, 7.77], [3.42, 1.53, 2.86], [7.83, 0.53, 5.18], [8.11, 10.42, 8.49], [6.16, 8.1, 9.84], [6.78, 5.42, 3.77], [3.49, 7.27, 0.15], [0.99, 3.59, 1.84], [9.02, 4.99, 5.83]], "O": [[1.57, 0.39, 0.36], [9.08, 1.13, 3.43], [4.82, 6.06, 4.05], [5.05, 8.24, 0.78], [5.55, 2.84, 9.96], [6.34, 1.48, 4.54], [9.23, 9.55, 4.41], [4.4, 3.23, 3.88], [7.09, 10.11, 6.63], [6.05, 10.36, 1.9], [6.47, 4.78, 1.9], [8.86, 3.73, 7.41], [8.8, 5.7, 4.01], [1.18, 4.47, 0.15], [4.63, 8.72, 3.47], [6.48, 4.59, 8.19], [0.63, 8.27, 6.23], [2.83, 9.06, 10.06], [5.09, 2.88, 6.48], [1.09, 0.38, 5.31], [6.9, 7.47, 3.72], [3.85, 2.53, 1.25], [3.01, 3.02, 9.51], [1.47, 1.8, 2.73], [0.19, 10.33, 2.45], [6.87, 6.25, 10.41], [0.27, 5.34, 6.64], [10.4, 1.88, 0.94], [4.4, 5.29, 6.78], [8.76, 7.03, 6.24], [8.16, 4.08, 10.68], [8.74, 1.51, 8.74], [9.52, 6.68, 8.67], [9.4, 1.14, 6.27], [2.52, 7.31, 1.79], [4.56, 6.74, 9.07], [9.94, 3.98, 2.42], [2.26, 6.91, 4.5], [6.85, 4.66, 5.57], [2.7, 7.27, 7.1], [7.59, 1.36, 0.82], [7.18, 7.91, 8.04], [0.41, 2.67, 7.52], [9.45, 9.2, 7.77], [3.8, 5.1, 0.19], [3.93, 0.62, 10.11], [8.77, 6.16, 1.49], [3.54, 10.26, 1.76], [2.85, 0.59, 7.28], [2.41, 4.86, 2.93], [3.73, 1.03, 4.84], [2.28, 3.64, 6.08], [8.52, 9.77, 1.79], [5.47, 7.99, 5.88], [2.39, 5.42, 8.71], [5.17, 9.25, 8.22], [2.97, 9.34, 5.55], [0.26, 6.44, 2.87], [7.24, 9.85, 10.21], [10.49, 3.48, 5.06]], "Si": [[2.11, 7.98, 5.71], [3.63, 6.21, 7.89], [9.69, 5.53, 2.68], [2.51, 4.52, 10.12], [5.84, 4.35, 6.75], [1.89, 6.43, 2.91], [4.18, 2.22, 10.46], [9.5, 2.25, 7.49], [6.17, 8.86, 7.06], [2.62, 0.16, 5.72], [0.67, 0.89, 1.59], [7.55, 5.34, 0.8], [5.02, 2.18, 4.98], [0.69, 3.86, 6.28], [5.41, 7.56, 4.29], [9.42, 10.34, 2.99], [4.88, 9.26, 1.99], [7.35, 10.53, 0.92], [2.93, 10.34, 0.25], [8.78, 7.72, 7.67]]}}, "density": {"method": "The volume that VASP's r²SCAN+rVV10 gave after the learned potential's quench.", "known_error": "It was 4% from the measured density (root mean square) in 45 oxide glasses and dense films.", "g_per_cm3": 2.68}, "thermal_conductivity": {"method": "Calculated by the harmonic theory of Allen and Feldman, in r²SCAN+rVV10 without spin, by our plane-wave PAW DFT code. That relaxed the cell's atoms again at its volume, to 0.003 eV/Å, and found its force constants by perturbation theory, at 500 eV and Γ. They were interpolated to 4×4×4 wavevectors, with the long-ranged forces of the Born charges. A mode's diffusivity sums its couplings to the others by the heat flux, and we gave that sum's delta function a Gaussian's standard deviation of 1.4 meV, which is four spacings of the lower half of the modes. The modes have Bose–Einstein statistics, and the structure is frozen at every temperature. Anharmonicity, the long free paths of sound waves, any electrons' heat and a film's interfaces are left out.", "known_error": "It usually reads low, and it failed its check on films. For about 55 bulk oxide glasses at room temperature, it gave a median 0.8 of the measured value, and 0.65 to 1.1 for eight in ten. About a quarter of those were measured as diffusivities, which we multiplied by our own heat capacities. For 19 oxide and nitride films the median was 0.8 too, but that range was 0.5 to 1.6, and it predicted the changes between one laboratory's films no better than assuming none. In–Zn and In–Ga–Zn oxides read 0.45 to 0.75, and no oxide of Hf or Zr could be checked. Other temperatures are nearly unchecked, and the cold values can be much lower still, as Si₃N₄'s was at 100 K.", "at_300_k_w_per_m_k": 1.04, "along_x_y_and_z_at_300_k_w_per_m_k": [1.03, 1.03, 1.06], "by_temperature_w_per_m_k": {"100 K": 0.504, "150 K": 0.721, "200 K": 0.867, "250 K": 0.968, "300 K": 1.04, "400 K": 1.13, "500 K": 1.19, "600 K": 1.22}}, "dielectric_response": {"method": "Perturbation theory in r²SCAN+rVV10 by our DFT code, on a shifted 2×2×2 mesh, with the ions' part from the harmonic modes at Γ. One soft mode can dominate that part in a cell.", "known_error": "These weren't themselves checked against measurements. In 356 oxide cells both constants were a median 2% above those of a method in VASP, whose static constant erred by about 25% against measured oxides. That one was 1.6 to 1.8 times too high for five of nine films with much La or Zr, and only 0.4 to 0.6 of the four highest measured constants, those of Nb₂O₅, SrTa₂O₆, LaLuO₃ and a bismuth borate.", "electronic_dielectric_constant": 2.48, "static_dielectric_constant": 6.92, "mean_born_charges_e": {"Mg": 2.02, "O": -1.67, "Si": 3.0}}, "run_times": ["r²SCAN+rVV10 relaxation, perturbation theory with a field and Allen–Feldman sums in our DFT code (100 atoms): 400 s on 16 vCPUs (AMD EPYC)."]}